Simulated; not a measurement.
{"formula": "K3Sb", "space_group": "Fm-3m", "property": "point defect", "of": {"defect": "Sb vacancy"}, "method": {"name": "r²SCAN+rVV10 supercell at one k-point, searched from several starting structures in PBEsol, corrected for its size, and set against HSE06's band edges", "program": "VASP 6.6.1, with our DFT code for the band edges and the permittivity, and pydefect 0.10.1 for the correction", "known_error": "Seven anion vacancies' levels were 0.6 eV from measured ones on average; formation energies were 0.5 eV off for Schottky and Frenkel pairs, nearly all in halides, and a like calculation of neutral oxygen vacancies was 0.8 eV off."}, "notes": ["Charges from +3 to −1 were calculated, in a supercell of 48 atoms whose images lie 11.9 Å apart. There, at one mean-value k-point, away from Γ, VASP relaxed twelve defect structures with PBEsol, and then, with r²SCAN+rVV10, the best at each charge that the defect held. A relaxation stops, often at its first step in the second functional, once it is predicted to gain under 4 meV more in the first or 8 meV in the second, and that gain is counted. One that runs out of steps may have up to 50 meV left. The size correction (after Kumagai and Oba) uses a static permittivity of 14.3.", "The remaining notes are on the crystal's structure and ground state.", "The gap in r²SCAN+rVV10 is typically 20 to 30% too narrow, by our tests.", "With spin–orbit coupling a gap in r²SCAN+rVV10 is usually too narrow, so it needn't be nearer the real one than the gap without."], "caution": "Some of these results are doubtful; see the notes after them.", "structure": {"cell": {"a": 8.382}, "sites": [["K", "4a", 0, 0, 0], ["K", "8c", 0.25, 0.25, 0.25], ["Sb", "4b", 0.5, 0.5, 0.5]], "relaxed_in": "r²SCAN+rVV10", "starting_structure": "a measured one from the Crystallography Open Database"}, "values": {"host_band_gap_eV": 1.47, "stable_charges": [2, 1, 0], "transition_levels": [{"charges": "+2/+1", "above_valence_band_eV": 0.69, "below_conduction_band_eV": 0.78}, {"charges": "+1/0", "above_valence_band_eV": 1.46, "below_conduction_band_eV": 0.01, "kind": "shallow donor"}], "formation_energy_with_fermi_level_at_valence_band_top_eV": {"+3": -0.67, "+2": -0.84, "+1": -0.15, "0": 1.3}, "formation_energy_with_fermi_level_in_mid_gap_eV": 0.58, "growth_for_these_energies": {"favours_the_defect": "most", "chemical_potentials_from_elements_at_0_K_eV": {"Sb": -2.2}, "in_equilibrium_with": ["elemental K"]}, "opposite_growth": {"chemical_potentials_from_elements_at_0_K_eV": {"Sb": -0.64}, "in_equilibrium_with": ["solid K₂Sb (structure by analogy)"], "adds_to_formation_energy_eV": 1.55}, "unpaired_electrons": {"+2": 1, "+1": 0}, "capture_of_a_carrier": {"charge_before": 2, "captures": "electron", "zero_phonon_line_eV": 0.78, "relaxation_energy_eV": 0.29, "mean_phonon_energy_meV": 14, "huang_rhys_factor": 20.8, "classical_barrier_to_nonradiative_capture_eV": 0.2, "emission_peak_if_radiative_eV": 0.49, "emission_width_at_300_K_eV": 0.29}}, "ground_state": {"method": "r²SCAN+rVV10", "program": "our DFT code", "energy_above_hull_meV_per_atom": 0, "magnetic_order": "none"}, "notes_on_the_results": {"notes": ["Aligned by the mean electrostatic potential, HSE06's valence-band top lies 0.19 eV below r²SCAN+rVV10's, and its conduction-band bottom 0.11 eV below r²SCAN+rVV10's, whose gap is 1.39 eV with the supercell's settings. These values leave out spin–orbit coupling, which narrows the ground state's gap by 0.13 eV. Unless it is said below, a deep level stays put while those edges move, so its depth changes by that edge's shift.", "The level (+1/0) is shallow: no deeper state of its electron was found by a search that began in PBEsol, and a hydrogen-like model with a calculated band mass of 0.18 free-electron masses binds it by roughly 0.012 eV.", "At a charge of +2, with one unpaired electron, its 14 nearest K (at first 3.63 to 4.19 Å away) move by up to 0.4 Å outwards. At a charge of +1, its 14 nearest K (at first 3.63 to 4.19 Å away) move by up to 0.3 Å outwards.", "At a charge of +2 the defect can capture an electron from the conduction-band bottom, which frees 0.78 eV. The atoms then move, by 3.2 amu^½ Å in mass-weighted distance, and give 0.29 eV to phonons, so the emission peaks at 0.49 eV. Of that relaxation, 0.20 eV is the correction for the cell's size, mostly for the ions' polarisation beyond it. The motion and its forces are only those within the cell. By the forces that set off that motion, the phonons' mean energy is 14 meV, and so the Huang–Rhys factor is 21. That makes the band 0.15 eV wide at half its height in the cold, and 0.29 eV at 300 K. The two states' parabolas cross 0.20 eV up, which is the classical barrier to capture without light. Any error in HSE06's gap passes into these energies. Stiff modes rule the phonons' mean energy, so the Huang–Rhys factor is a lower bound. In our tests in GaN, this method's emission peaks were 0.15 to 0.9 eV too low.", "No search was made for a distortion that traps its electron on the host's atoms, and one so light is taken to stay free.", "With the Fermi level at the valence-band top, the formation energy is 3.88 eV at a charge of −1. By these runs that charge is never stable, and in a larger cell the defect may not keep it.", "With the Fermi level less than 0.42 eV above the valence-band top its energy is below zero, so it would form until it had pushed the Fermi level back.", "Another form of this crystal is 1 meV per atom lower, so this one may be unstable to a distortion that this supercell can't hold."]}, "run_times": {"this_property": ["Our DFT code, r²SCAN single point, 2 runs (4 atoms): 6 s (4×4×4 k-mesh) and 6 s (7×7×7 k-mesh) on 4 vCPUs (AMD EPYC).", "Our DFT code, r²SCAN single point with band energies, 2 runs (4 atoms, 4×4×4 k-mesh): 5 s (bands at 2 k-points) and 7 s (bands at 32 k-points) on 4 vCPUs (AMD EPYC).", "Our DFT code, HSE06 single point (4 atoms, 5×5×5 k-mesh): 11 s on 16 vCPUs (AMD EPYC).", "Our DFT code, r²SCAN single point with band energies (4 atoms, 5×5×5 k-mesh, bands at 4 k-points): 5 s on 4 vCPUs (AMD EPYC).", "Our DFT code, r²SCAN DFPT Γ-point phonons, permittivity and Born charges with their ground state (4 atoms, 6×6×6 k-mesh, further k-points of its own for the field's response): 28 s on 4 vCPUs (AMD EPYC).", "pydefect, finite-size charge corrections, 16 runs: 2 to 3 s each on 4 vCPUs, summing to 39 s.", "Its runs, timed or not, include those on the perfect crystal, and any on an element, but not those behind its hull of competing phases."]}}